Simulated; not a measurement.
{"material": "Hf2Pd", "space_group": "I4/mmm (139)", "method": "Plane-wave PAW DFT in our DFT code, on a perfect, fully ordered crystal, which may really be disordered, or stable only at another pressure or temperature. The main method, r²SCAN, relaxed it at 0 K within its space group, and searched its primitive cell for a lower electronic or magnetic state. Its Fermi surface is in r²SCAN, PBEsol, LAK (the meta-GGA of Lebeda, Aschebrock and Kümmel), HSE06 and r²SCAN with spin–orbit coupling, all from that structure and any moments, with no further search. Spin–orbit coupling is left out unless it's named. The interpolated bands were cut into sheets at a row of energies, for a thermal mean at 295 K, and Chambers's formula was summed over the electrons' semiclassical orbits on them, without magnetic breakdown. Except in any section on phonons, the scattering isn't calculated. Every state is assumed to have either the same mean free path λ or the same relaxation time, whose size then cancels from the weak-field Hall coefficient.", "definitions": "The Hall tensor R is that of E = (R B) × J, and is negative for electrons. Its mean is a third of its trace. The Hall density is 1/|eR|, from that mean, and counts the carriers only for a single round pocket. ρλ is the resistivity times an equal path, and its mean is that of the mean conductivity. The Hall mobility is the size of the mean R over the mean resistivity, so in an anisotropic metal it mixes directions. It's left out where the anisotropy is extreme, or puts it above the mobility for every choice of axes. The ballistic conductance is per area of the named plane. x lies along a, y in the plane of a and b, and z at right angles to both.", "tests": "Our tests, as shares of a Hall tensor's largest component (or of 0.5e-10 m³/C, if that is more), for assumed scattering: in the main method, finer meshes and sheets moved about 4,000 metals' tensors at 0 K by a median 0.3%, about one in 100 by over 10%, and the worst by 56%. Our own sum over the triangles stands in for the orbits where the usual sheets failed, where ρλ differs over tenfold between directions, or where the tensors at 0 and 295 K lie very far apart. In PBEsol, VASP with BoltzTraP2 repeated 131 cells of up to 8 atoms within a median 2.5% for equal paths and 5% for equal times, though a tenth were over about 20% off, and the worst 73%. The finer settings moved the mean transverse magnetoresistance at 100 T nm by a median 0.3% of itself and up to 20%, where it's over 0.001%. HSE06's k-mesh is twice as coarse as the others', and neither it nor the phonons' meshes were tested.", "lab_check": "Our Hall coefficients missed their lab check, which was fixed beforehand for equal paths. In 15 nonmagnetic compounds at room temperature, two of them silicides and none an aluminide, the main method's differed from the measured ones by a median 59%, with one sign wrong, and 5 of 14 elements' signs were wrong too. For equal times the compounds' differed by 57%, with no sign wrong. With the phonons' own scattering they differed by 39%, with no sign wrong, in the 14 that gave a value. Most of the measurements are of films or were read off figures, and three doubtful ones were left out. Other studies of three of our worst misses, which we looked for only afterwards, differ from those used by up to tenfold and lie nearer to ours, so these figures may overstate our errors up to twofold.", "series": ["The Hf–Pd system: Hall coefficients", "Crystals in I4/mmm with 1 Pd and 2 X in the primitive cell: Hall coefficients", "Crystals in I4/mmm with 2 Hf and 1 X in the primitive cell: Hall coefficients"], "doubts": ["Some of these results are doubtful; see the notes after them."], "with_the_phonons'_scattering": {"method": "The linearised Boltzmann equation was solved at 295 K, at each functional's own 0 K lattice and without spin–orbit coupling, with harmonic phonons and their couplings from density-functional perturbation theory. It leaves out thermal expansion, anharmonicity, defects and all other scattering. The mean free path is ρλ over the resistivity, averaged over three axes.", "by_method": {"r²SCAN": {"Hall_coefficient_1e-10_m3_C": {"field along a": 3.01, "field along c": -3.01, "mean": 1.0}, "resistivity_uohm_cm": {"along a": 15.9, "along c": 19.0, "mean": 16.8}, "mean_free_path_nm": 7.19, "Hall_mobility_cm2_V_s": 6.0, "cell_lengths_A": [3.268, 3.268, 10.825]}, "PBEsol": {"Hall_coefficient_1e-10_m3_C": {"field along a": 2.83, "field along c": -2.56, "mean": 1.03}, "resistivity_uohm_cm": {"along a": 14.8, "along c": 16.7, "mean": 15.4}, "mean_free_path_nm": 7.8, "Hall_mobility_cm2_V_s": 6.7, "cell_lengths_A": [3.256, 3.256, 10.655]}, "RPBE": {"Hall_coefficient_1e-10_m3_C": {"field along a": 3.04, "field along c": -3.42, "mean": 0.885}, "resistivity_uohm_cm": {"along a": 17.8, "along c": 20.7, "mean": 18.7}, "mean_free_path_nm": 6.64, "Hall_mobility_cm2_V_s": 4.7, "cell_lengths_A": [3.307, 3.307, 11.037]}}, "the_resistivity's_lab_check": "This method missed its lab check. At room temperature the main method differed from the measured phonon-limited resistivities of 10 compounds by a factor of 1.6 on average (7 too low). Studies of one compound can differ by 70%. It differed from 16 less certain values, most of which include defects' resistance, by a factor of 1.9 on average (15 too low)."}, "Hall_coefficient_at_295_K_for_assumed_scattering_1e-10_m3_C": {"r²SCAN": {"equal_mean_free_paths": {"field along a": 2.48, "field along c": -0.883, "mean": 1.36}, "equal_relaxation_times": {"field along a": 2.28, "field along c": -1.95, "mean": 0.87}}, "PBEsol": {"equal_mean_free_paths": {"field along a": 2.31, "field along c": -0.722, "mean": 1.3}, "equal_relaxation_times": {"field along a": 2.11, "field along c": -2.02, "mean": 0.732}}, "LAK": {"equal_mean_free_paths": {"field along a": 2.61, "field along c": -1.01, "mean": 1.4}, "equal_relaxation_times": {"field along a": 2.44, "field along c": -1.76, "mean": 1.04}}, "HSE06": {"equal_mean_free_paths": {"field along a": 2.59, "field along c": -0.811, "mean": 1.46}, "equal_relaxation_times": {"field along a": 2.26, "field along c": -1.58, "mean": 0.981}}, "r²SCAN with spin–orbit coupling": {"equal_mean_free_paths": {"field along a": 2.42, "field along c": -0.981, "mean": 1.29}, "equal_relaxation_times": {"field along a": 1.92, "field along c": -2.07, "mean": 0.591}}}, "its_mean_for_equal_paths": {"sign": "All 5 methods with a value have it positive, though they share that assumption.", "range_across_methods_1e-10_m3_C": 0.17, "as_percent_of_their_mean_size": 12.0}, "from_that_mean": {"r²SCAN": {"sign": "as of holes", "Hall_density_1e22_per_cm3": 4.6, "Hall_density_per_atom": 0.886, "Hall_mobility_for_each_nm_of_path_cm2_V_s": 1.12}, "PBEsol": {"sign": "as of holes", "Hall_density_1e22_per_cm3": 4.8, "Hall_density_per_atom": 0.924, "Hall_mobility_for_each_nm_of_path_cm2_V_s": 1.07}, "LAK": {"sign": "as of holes", "Hall_density_1e22_per_cm3": 4.45, "Hall_density_per_atom": 0.858, "Hall_mobility_for_each_nm_of_path_cm2_V_s": 1.16}, "HSE06": {"sign": "as of holes", "Hall_density_1e22_per_cm3": 4.29, "Hall_density_per_atom": 0.826, "Hall_mobility_for_each_nm_of_path_cm2_V_s": 1.21}, "r²SCAN with spin–orbit coupling": {"sign": "as of holes", "Hall_density_1e22_per_cm3": 4.84, "Hall_density_per_atom": 0.933, "Hall_mobility_for_each_nm_of_path_cm2_V_s": 1.05}}, "by_band_in_r²SCAN_for_equal_paths": {"about": "The bands near the Fermi level, upwards in energy, but for those with next to no part. Two that a screw axis sticks together on a face of the zone count as one.", "bands": [{"percent_of_the_conductivity": 46.2, "part_of_the_mean_Hall_coefficient_1e-10_m3_C": 1.83}, {"percent_of_the_conductivity": 53.8, "part_of_the_mean_Hall_coefficient_1e-10_m3_C": -0.473}]}, "magnetoresistance": {"about": "The rise of the resistivity in a field, in % and to no finer than 0.001, for equal paths. It depends only on the field times the path. A mean is over fields and currents along x, y and z. These values have no lab check.", "transverse_mean": {"r²SCAN": {"100 T nm": 0.56, "1000 T nm": 21.0}, "PBEsol": {"100 T nm": 0.6, "1000 T nm": 22.0}, "LAK": {"100 T nm": 0.59, "1000 T nm": 21.0}, "HSE06": {"100 T nm": 0.54, "1000 T nm": 21.0}, "r²SCAN with spin–orbit coupling": {"100 T nm": 0.5, "1000 T nm": 20.0}}, "longitudinal_mean": {"r²SCAN": {"100 T nm": 0.3, "1000 T nm": 12.0}, "PBEsol": {"100 T nm": 0.33, "1000 T nm": 13.0}, "LAK": {"100 T nm": 0.28, "1000 T nm": 11.0}, "HSE06": {"100 T nm": 0.28, "1000 T nm": 11.0}, "r²SCAN with spin–orbit coupling": {"100 T nm": 0.24, "1000 T nm": 11.0}}, "in_r²SCAN_at_100_T_nm": {"field along x": {"current along x": 0.31, "current along y": 0.43, "current along z": 0.89}, "field along y": {"current along x": 0.43, "current along y": 0.31, "current along z": 0.89}, "field along z": {"current along x": 0.37, "current along y": 0.37, "current along z": 0.26}}}, "Fermi_surface": {"r²SCAN": {"rho_lambda_1e-16_ohm_m2": {"along a": 12.0, "along c": 12.3, "mean": 12.1}, "mean_speed_1e5_m_s": 5.57, "ballistic_conductance_1e15_S_m2": {"(001)": 0.585, "(100)": 0.628, "(110)": 0.61, "(101)": 0.625, "(111)": 0.614}}, "PBEsol": {"rho_lambda_1e-16_ohm_m2": {"along a": 12.1, "along c": 12.1, "mean": 12.1}, "mean_speed_1e5_m_s": 5.31, "ballistic_conductance_1e15_S_m2": {"(001)": 0.597, "(100)": 0.622, "(110)": 0.603, "(101)": 0.62, "(111)": 0.608}}, "LAK": {"rho_lambda_1e-16_ohm_m2": {"along a": 11.8, "along c": 12.8, "mean": 12.1}, "mean_speed_1e5_m_s": 5.6, "ballistic_conductance_1e15_S_m2": {"(001)": 0.569, "(100)": 0.632, "(110)": 0.618, "(101)": 0.628, "(111)": 0.62}}, "HSE06": {"rho_lambda_1e-16_ohm_m2": {"along a": 11.7, "along c": 12.7, "mean": 12.0}, "mean_speed_1e5_m_s": 6.47, "ballistic_conductance_1e15_S_m2": {"(001)": 0.576, "(100)": 0.641, "(110)": 0.621, "(101)": 0.636, "(111)": 0.625}}, "r²SCAN with spin–orbit coupling": {"rho_lambda_1e-16_ohm_m2": {"along a": 12.1, "along c": 12.7, "mean": 12.3}, "mean_speed_1e5_m_s": 5.47, "ballistic_conductance_1e15_S_m2": {"(001)": 0.57, "(100)": 0.619, "(110)": 0.601, "(101)": 0.615, "(111)": 0.604}}}, "at_0_K": {"Hall_coefficient_1e-10_m3_C": {"r²SCAN": {"equal_mean_free_paths": {"field along a": 2.49, "field along c": -0.898, "mean": 1.36}, "equal_relaxation_times": {"field along a": 2.29, "field along c": -1.94, "mean": 0.88}}}, "largest_change_of_a_component_with_finer_meshes_and_sheets_in_r²SCAN": {"equal_mean_free_paths": {"1e-10_m3_C": 0.004, "percent_of_the_largest_component": 0.2}, "equal_relaxation_times": {"1e-10_m3_C": 0.005, "percent_of_the_largest_component": 0.2}}}, "copper_calculated_likewise": {"Hall_coefficient_at_295_K_1e-10_m3_C": {"with_the_phonons'_scattering": {"r²SCAN": -0.399, "PBEsol": -0.389, "RPBE": -0.477}, "equal_mean_free_paths": {"r²SCAN": -0.357, "PBEsol": -0.358, "LAK": -0.35, "HSE06": -0.375}, "equal_relaxation_times": {"r²SCAN": -0.452, "PBEsol": -0.453, "LAK": -0.444, "HSE06": -0.472}}, "transverse_magnetoresistance_at_100_T_nm_percent": {"r²SCAN": 0.027, "PBEsol": 0.027, "LAK": 0.027, "HSE06": 0.028}}, "structure_in_r²SCAN": {"conventional_cell": {"lengths_A": [3.2684, 3.2684, 10.825], "angles_deg": [90.0, 90.0, 90.0]}, "primitive_vectors_A": [[-1.6342, 1.6342, 5.4125], [1.6342, -1.6342, 5.4125], [1.6342, 1.6342, -5.4125]], "fractional_sites": [["Hf", 0.342, 0.342, 0.0], ["Hf", 0.658, 0.658, 0.0], ["Pd", 0.0, 0.0, 0.0]]}, "notes_on_the_results": {"doubts": ["In HSE06 the program warned of a possible lower state, with a gap or unpaired spins, though true metals can get that warning too. None was searched for."]}, "run_times": ["r²SCAN relaxation of the crystal, with a search for lower electronic states, in our DFT code (3 atoms): 504 s on 32 vCPUs (Intel Xeon).", "r²SCAN Fermi sheets at 295 K, with their orbits in a magnetic field, in our DFT code (3 atoms): 246 s on 16 vCPUs (Intel Xeon).", "r²SCAN Fermi sheets at 0 K, with their orbits in a magnetic field, in our DFT code, 2 runs (3 atoms): 29 to 46 s each on 16 vCPUs (AMD EPYC).", "PBEsol Fermi sheets at 295 K, with their orbits in a magnetic field, in our DFT code (3 atoms): 162 s on 16 vCPUs (Intel Xeon).", "LAK Fermi sheets at 295 K, with their orbits in a magnetic field, in our DFT code (3 atoms): 69 s on 16 vCPUs (AMD EPYC).", "HSE06 Fermi sheets at 295 K, with their orbits in a magnetic field, in our DFT code (3 atoms): 136 s on 16 vCPUs (AMD EPYC).", "r²SCAN with spin–orbit coupling Fermi sheets at 295 K, with their orbits in a magnetic field, in our DFT code (3 atoms): 66 s on 16 vCPUs (AMD EPYC 9R45).", "r²SCAN phonons and their Hall coefficient, in our DFT code (3 atoms): 2,079 s on 32 vCPUs (Intel Xeon).", "PBEsol relaxation of the crystal, with a search for lower electronic states, in our DFT code (3 atoms): 573 s on 32 vCPUs (Intel Xeon).", "PBEsol phonons and their Hall coefficient, in our DFT code (3 atoms): 640 s on 32 vCPUs (AMD EPYC).", "RPBE relaxation of the crystal, with a search for lower electronic states, in our DFT code (3 atoms): 403 s on 32 vCPUs (Intel Xeon).", "RPBE phonons and their Hall coefficient, in our DFT code (3 atoms): 584 s on 32 vCPUs (AMD EPYC)."]}